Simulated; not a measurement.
{"formula": "NiPt2F11", "space_group": "Ibam", "property": "band gap", "method": {"name": "HSE06, without phonons or spin–orbit coupling", "program": "dft", "known_error": "In our tests on 44 magnetic insulators of 3d metals, HSE06 missed the measured gap, mostly an edge of absorption, by 0.7 eV on average, and was usually too wide."}, "notes": ["The least direct gap is taken within one spin.", "HSE06 can hold up moments and open a false gap in a compound that is really a metal, as many with one d electron or a mixed valence are.", "HSE06 with spin–orbit coupling isn't set up here for magnets.", "Spin–orbit coupling, which is left out, may change this gap.", "Coordinates of k are in the reciprocal axes of the conventional cell.", "The remaining notes are on the crystal's structure and ground state.", "r²SCAN+U+rVV10 can choose the wrong magnetic order, or give one to a crystal that really has none."], "caution": "Some of these results are doubtful; see the notes after them.", "structure": {"cell": {"a": 8.341, "b": 8.86, "c": 9.875}, "sites": [["Ni", "4a", 0, 0, 0.25], ["Pt", "8j", 0.1789, 0.3469, 0], ["F", "4d", 0.5, 0, 0], ["F", "8j", 0.1706, 0.6965, 0], ["F", "16k", 0.0715, 0.2378, 0.1395], ["F", "16k", 0.1954, 0.0431, 0.3661]], "relaxed_in": "r²SCAN+U+rVV10 (U = 2.4 eV on Ni)", "starting_structure": "a calculated one from the Alexandria database"}, "values": {"band_gap_eV": 0.09, "gap_type": "indirect", "valence_top_at": "zone-boundary point k = (0, 0, 1)", "conduction_bottom_at": "Γ", "least_direct_gap_eV": 0.2, "least_direct_gap_at": "zone-boundary point k = (0, 0, 1)", "band_gap_with_spin_orbit_eV": null, "sizes_of_the_largest_moments_within_atomic_spheres_μB": {"Ni": 1.8, "Pt": 0.21}}, "ground_state": {"method": "r²SCAN+U+rVV10", "program": "dft", "energy_above_hull_meV_per_atom": 161, "band_gap_eV": 0.0, "band_gap_with_spin_orbit_eV": 0.0, "magnetic_order": "ferromagnetic", "kind_of_order_is_decided_in_this_method": false}, "notes_on_the_results": {"notes": ["Those differ slightly, which adds to the error of any difference between the runs, and can by itself fail a check.", "Both edges belong to the minority spin.", "HSE06's state is the lower of two that were found with the d or f orbitals filled differently, by 24 meV per atom.", "The remaining notes are on the crystal's structure and ground state.", "Started from a learned potential's guess instead, DFT relaxes the crystal into another form, with space group C2 and 14.02 Å³ per atom, which is 55 meV per atom lower, and which the energy above the hull doesn't count.", "The magnetic order is undecided, since the lowest states are too close to rank with confidence.", "The ground state's Fermi level lies about 0.2 eV below a gap of about 1.8 eV, with 2 holes between them for every 28 atoms.", "The crystal comes out as a metal with its U, which suits insulators: a U favours moments, and an order of charges or orbitals that would open a gap can be missed."]}, "run_times": {"this_property": ["HSE06 single point with band energies (28 atoms, 45 k-points, bands at 10 k-points, spin-polarised): 15 min on 32 vCPUs (AMD EPYC).", "PBEsol+U single point (28 atoms, 2×2×2 k-mesh, spin-polarised): 31 s on 4 vCPUs (AMD EPYC).", "PBEsol+U search for the lowest filling of the orbitals (28 atoms, 2×2×2 k-mesh, spin-polarised, light settings): 6.9 min on 4 vCPUs (AMD EPYC).", "PBEsol+U single point (28 atoms, 2×2×2 k-mesh, spin-polarised): 9 s on 4 vCPUs (AMD EPYC).", "HSE06 single point with band energies, 2 runs (28 atoms, 45 k-points, spin-polarised): 74 s (bands at 7 k-points) and 80 s (bands at 10 k-points) on 32 vCPUs (AMD EPYC).", "Together these used 9.9 vCPU-hours."]}}